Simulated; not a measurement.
{"what": "The passage of one F atom through monolayer 1H-WSe₂ with one Se vacancy in the upper face.", "series": ["Non-metal atoms through monolayer 1H-WSe₂ with one Se vacancy in the upper face (the atom changes)", "F atoms through openings in monolayer 1H-WSe₂ (the opening changes)", "F atoms through sheets with one chalcogen vacancy in the upper face (the sheet changes)"], "method": "Plane-wave PAW DFT in VASP 6.6.1, with Gaussian smearing of 0.01 eV, and a correction of the energy for the cell's dipole. Structures, and every value that names no other method, are from r²SCAN+rVV10 on Γ alone, at its own lattice constant. Structures, paths and vibrations are on quicker settings (450 eV, coarser grids and softer datasets), and the values under energies are single points at 500 eV. At each minimum and top the next lower total moment was tried too. So was the next higher, if the free guest and the empty sheet have that much, if moments were opposed, or if the gap for turning a spin was under 1.2 eV. Where a low-lying state had two or more unpaired electrons on separate atoms, one start with those opposed was tried as well. The values of HSE06+D3(BJ), rev-vdW-DF2, RPBE+D3(0) are single points at those structures, from r²SCAN+rVV10's lowest spin state and any of another total within 0.4 eV, and not their own minima or saddles. D3 is added by the library dftd3, with no three-body term. Each value under energies includes the change that r²SCAN+rVV10 gave on a shifted 2×2 k-mesh. The periodic cell is neutral, with one guest, and the sheet free-standing, with no substrate or field. Spin is collinear, with no spin–orbit coupling. Energies are static, with no zero-point or thermal terms, except where they say so.", "search": "The learned potential PET-MAD-S 1.6 proposed the structures: it dropped the atom on up to ten spots of each face (or of one, where they're alike) and put it at 16 random places in the sheet, all within 2.5 Å of the defect's middle, and relaxed 11 ways through, of which 3 had their minima relaxed in DFT. The minima and tops given here were then relaxed in r²SCAN+rVV10, with every atom free and the cell fixed, by our own optimiser. A hop's images were roughly relaxed across it, each with a spring to its proposed place, and its saddle was then converged with no spring. A saddle's order was tested only in the guest's own vibrations. The atom was also dropped into the widest channel in r²SCAN+rVV10 itself, and straight over the potential's best landing if that lay within the sheet and no other drop had reached it. The path is the lowest over all those hops, which may be joined through copies by symmetry. Hops that looked far lower than the highest weren't climbed. No path was tried on which the atom stays behind in place of one of the sheet's, or carries one away, so a lower route may exist.", "lab_check": "This kind missed its only measured barrier: r²SCAN+rVV10 gives 4.2 eV for H through flat graphene, four times the 1.0 eV that one lab infers for it (Sun et al., arXiv:1912.09220), perhaps of another process. H's binding to graphene is within 3% of a value inferred from its lifetime on graphite, and Si's bond in graphene's vacancy within 4% of its imaged length. Six of seven observed sites or moments are right. The exception is H on h-BN, which is seen on B in a thin film, and here rests unbonded. Nothing is checked for the chalcogenides, or for a barrier at a defect.", "known_errors": "The search can miss a lower path or minimum. Two random cases that were searched again, harder and from another seed, gave the same within 1 meV, which is too few to say how often. The cell's size is still untested for atoms. The other functionals are at the main one's lattice constant, so part of their spread is strain. In graphene and h-BN, RPBE gains about 0.8 eV for each Å by which the sheet's bonds lengthen in all, which can be most of a low barrier, and rev-vdW-DF2 a third of that. ", "definitions": "A minimum counts if the guest has pulled none of the sheet's atoms from its place and lies within 3.3 Å of the defect's axis, or else only where no other was found. A landing is the lowest such one that an atom dropped from that side relaxed into, which can lie within the sheet, or any lower one on the paths at over 2.2 Å from the middle on that side, if the way from there has the same top. A barrier is the path's top over that landing, so it leaves out the energy to get away again afterwards. The binding energy is the free atom's and the empty sheet's, less that of the deepest minimum that counts, which needn't lie on the path. A height is over the sheet's middle plane, as that lies about the atom.", "empty_sheet": {"cell": "W27Se53", "lattice_constant_A": 3.304, "faces_are_alike": false, "widest_straight_channel_radius_to_the_nuclei_A": 1.82, "cell_moment_muB": 0, "gap_between_the_cells_levels_at_Γ_eV": {"r²SCAN+rVV10": 1.35, "HSE06+D3(BJ)": 1.74}, "about": "It was relaxed from the lowest form that an earlier search, in our DFT code, had found from starts near the plain cut. One whose atoms have hopped to other sites could be lower.", "largest_move_as_the_opening_relaxed_A": 0.2}, "free_atom_moment_muB": {"r²SCAN+rVV10": 1.0, "HSE06+D3(BJ)": 1.0, "rev-vdW-DF2": 1.0, "RPBE+D3(0)": 1.0}, "outcome": "In r²SCAN+rVV10 the top lies 0.8 eV over the free atom, so a landed atom leaves the sheet more easily than it passes, unless leaving has as high a barrier, which wasn't calculated.", "energies": {"barrier_from_above_eV": {"r²SCAN+rVV10": 5.07, "HSE06+D3(BJ)": 5.28, "rev-vdW-DF2": 4.74, "RPBE+D3(0)": 4.83}, "barrier_from_below_eV": {"r²SCAN+rVV10": 2.42, "HSE06+D3(BJ)": 2.59, "rev-vdW-DF2": 2.47, "RPBE+D3(0)": 2.77}, "binding_energy_eV": {"r²SCAN+rVV10": 4.25, "HSE06+D3(BJ)": 4.04, "rev-vdW-DF2": 4.26, "RPBE+D3(0)": 3.79}, "top_over_the_free_atom_eV": {"r²SCAN+rVV10": 0.82, "HSE06+D3(BJ)": 1.23, "rev-vdW-DF2": 0.48, "RPBE+D3(0)": 1.05}, "deepest_minimum_over_half_a_molecule_of_F₂_eV": {"r²SCAN+rVV10": -3.41, "HSE06+D3(BJ)": -3.29, "rev-vdW-DF2": -3.09, "RPBE+D3(0)": -2.81}, "top_over_half_a_molecule_of_F₂_eV": {"r²SCAN+rVV10": 1.66, "HSE06+D3(BJ)": 1.99, "rev-vdW-DF2": 1.65, "RPBE+D3(0)": 2.03}, "deepest_minimum_over_an_adatom_on_the_perfect_sheet_eV": {"r²SCAN+rVV10": -2.73, "HSE06+D3(BJ)": -2.79, "rev-vdW-DF2": -2.32, "RPBE+D3(0)": -2.12}, "top_over_an_adatom_on_the_perfect_sheet_eV": {"r²SCAN+rVV10": 2.34, "HSE06+D3(BJ)": 2.49, "rev-vdW-DF2": 2.42, "RPBE+D3(0)": 2.72}}, "agreement": {"barrier_from_above": "The 4 functionals span 0.54 eV (11% of r²SCAN+rVV10's value), and agree on the sign.", "binding_energy": "The 4 functionals span 0.47 eV (11% of r²SCAN+rVV10's value), and agree on the sign.", "top_over_the_free_atom": "The 4 functionals span 0.75 eV (91% of r²SCAN+rVV10's value), and agree on the sign."}, "the_guest's_vibrations_per_cm": {"about": "Harmonic, and negative where imaginary. The sheet is held still, so the top's lowest, which is taken as the one along the path, can be real. Those under about 100, or 200 for H, are within the noise.", "at_the_landing_from_above": [247, 314, 372], "at_the_top": [77, 302, 521]}, "what_zero_point_energy_would_add_to_the_barrier_eV": -0.01, "rates": {"about": "Passages a second of an atom at the upper landing, by harmonic transition-state theory with no tunnelling: the prefactor times exp(−barrier/kT). The prefactor has only the guest's own vibrations and zero-point energy, with the sheet held still and soft or imaginary modes taken as at least 50 cm⁻¹, so it's rough, by a factor of ten or more. It leaves out getting away on the far side, and the atom's leaving, pairing or etching the sheet by easier ways.", "at_25_C": {"log10_of_the_prefactor_per_s": 12.7, "log10_of_the_rate_per_s": {"r²SCAN+rVV10": -73.0, "HSE06+D3(BJ)": -76.5, "rev-vdW-DF2": -67.4, "RPBE+D3(0)": -68.9}, "spread_in_decades": 9.1}, "at_400_C": {"log10_of_the_prefactor_per_s": 12.7, "log10_of_the_rate_per_s": {"r²SCAN+rVV10": -25.2, "HSE06+D3(BJ)": -26.8, "rev-vdW-DF2": -22.8, "RPBE+D3(0)": -23.4}, "spread_in_decades": 4.0}}, "landing_from_above": {"height_A": 1.29, "nearest_neighbours_A": {"W": [2.15, 2.15]}, "moment_in_the_guest's_paw_sphere_muB": 0.04, "guest_bader_charge_e": -0.73, "largest_move_of_a_sheet_atom_A": 0.25, "cell_moment_muB": {"r²SCAN+rVV10": 1.0, "HSE06+D3(BJ)": 1.0, "rev-vdW-DF2": 1.0, "RPBE+D3(0)": 1.0}, "gap_between_the_cells_levels_at_Γ_eV": {"r²SCAN+rVV10": 0.94, "HSE06+D3(BJ)": 1.5}}, "landing_from_below": {"height_A": -3.49, "nearest_neighbours_A": {"Se": [2.02]}, "moment_in_the_guest's_paw_sphere_muB": 0.24, "guest_bader_charge_e": -0.6, "largest_move_of_a_sheet_atom_A": 0.06, "cell_moment_muB": {"r²SCAN+rVV10": 1.0, "HSE06+D3(BJ)": 1.0, "rev-vdW-DF2": 1.0, "RPBE+D3(0)": 1.0}, "gap_between_the_cells_levels_at_Γ_eV": {"r²SCAN+rVV10": 0.58, "HSE06+D3(BJ)": 1.01}}, "top_of_the_path": {"height_A": -1.32, "nearest_neighbours_A": {"W": [2.02]}, "moment_in_the_guest's_paw_sphere_muB": 0.06, "guest_bader_charge_e": -0.74, "largest_move_of_a_sheet_atom_A": 1.1, "sheet_bonds_opened": ["Se–W from 2.52 to 3.91 Å"], "cell_moment_muB": {"r²SCAN+rVV10": 1.0, "HSE06+D3(BJ)": 1.0, "rev-vdW-DF2": 1.0, "RPBE+D3(0)": 1.0}, "gap_between_the_cells_levels_at_Γ_eV": {"r²SCAN+rVV10": 0.79, "HSE06+D3(BJ)": 1.25}, "energy_of_deforming_the_sheet_alone_eV": 3.63}, "path": {"about": "From above to below, in r²SCAN+rVV10 on the quicker settings and the coarser mesh. Energies count from the landing from above, and the images' include the smearing's entropy. Images are only roughly relaxed, on springs, and can lie a few per cent over a saddle. Of two humps in a hop that mirror each other only one was climbed.", "steps": [{"minimum_eV": 0.0, "height_A": 1.29, "nearest_neighbours_A": {"W": [2.15, 2.15]}}, {"hop": "climbed", "top_eV": 5.05, "images_height_A": [1.29, 1.3, 0.97, 0.52, 0.15, -0.2, -0.49, -0.77, -1.32, -1.95, -2.39, -2.58, -2.75], "images_eV": [0.0, 0.55, 2.24, 2.76, 2.97, 3.61, 4.43, 4.92, 5.05, 4.48, 4.29, 4.28, 3.98], "images_cell_moment_muB": [1.0, 1.0, 1.0, 1.0, 1.0, 1.0, 1.0, 1.0, 1.0, 1.0, 1.0, 1.0, 1.0]}, {"minimum_eV": 3.98, "height_A": -2.75, "nearest_neighbours_A": {"W": [2.18]}}, {"hop": "it gave no reliable top, but its images lie well under the highest hop's", "highest_image_eV": 3.98}, {"minimum_eV": 2.69, "height_A": -3.49, "nearest_neighbours_A": {"Se": [2.02]}}], "crosses_this_far_from_the_axis_A": 1.9, "higher_paths_tops_eV": [5.34, 5.81]}, "structures": {"about": "Cartesian positions in Å, from r²SCAN+rVV10, of the guest and then of 24 of the sheet's atoms about its way.", "cell": [[14.869, 8.585, 0.0], [-14.869, 8.585, 0.0], [0.0, 0.0, 17.0]], "empty": ["W 3.27 -1.89 -0.04", "W 1.53 0.89 -0.10", "Se 3.18 0.00 1.61", "Se 3.29 0.02 -1.70", "W -1.53 0.89 -0.10", "Se 0.00 0.00 -1.87", "W -3.29 3.79 0.00", "Se -1.59 2.75 1.61", "Se -1.66 2.84 -1.70", "W 0.00 3.77 -0.04", "Se 1.59 2.75 1.61", "Se 1.66 2.84 -1.70", "Se 0.00 5.67 1.66", "Se 0.00 5.72 -1.66", "W 3.29 3.79 0.00", "W -3.27 -1.89 -0.04", "Se -1.59 -2.76 1.61", "Se -1.62 -2.86 -1.70", "W 0.00 -1.77 -0.10", "Se 1.59 -2.76 1.61", "Se 1.62 -2.86 -1.70", "W -4.93 0.96 0.00", "Se -3.18 0.00 1.61", "Se -3.29 0.02 -1.70"], "landing_from_above": ["F 0.00 0.36 1.27", "W 3.27 -1.89 -0.03", "W 1.60 0.97 -0.02", "Se 3.22 0.00 1.65", "Se 3.28 0.04 -1.66", "W -1.60 0.97 -0.02", "Se 0.00 -0.02 -1.70", "W -3.30 3.82 0.02", "Se -1.63 2.85 1.66", "Se -1.67 2.86 -1.67", "W 0.00 3.80 -0.01", "Se 1.63 2.85 1.66", "Se 1.67 2.86 -1.67", "Se 0.00 5.71 1.66", "Se 0.00 5.72 -1.66", "W 3.30 3.82 0.02", "W -3.27 -1.89 -0.03", "Se -1.59 -2.82 1.60", "Se -1.70 -2.91 -1.76", "W 0.00 -2.00 -0.18", "Se 1.59 -2.82 1.60", "Se 1.70 -2.91 -1.76", "W -4.93 0.95 0.02", "Se -3.22 0.00 1.65", "Se -3.28 0.04 -1.66"], "landing_from_below": ["F -0.01 1.13 -3.54", "W 3.26 -1.89 -0.04", "W 1.55 0.92 -0.12", "Se 3.18 0.01 1.61", "Se 3.30 0.02 -1.71", "W -1.55 0.92 -0.12", "Se 0.00 0.05 -1.83", "W -3.29 3.80 0.01", "Se -1.60 2.76 1.61", "Se -1.68 2.86 -1.71", "W 0.00 3.77 -0.04", "Se 1.60 2.76 1.61", "Se 1.68 2.86 -1.71", "Se 0.00 5.67 1.66", "Se 0.00 5.73 -1.66", "W 3.29 3.80 0.00", "W -3.26 -1.89 -0.04", "Se -1.60 -2.77 1.63", "Se -1.62 -2.87 -1.69", "W 0.00 -1.82 -0.08", "Se 1.60 -2.77 1.63", "Se 1.62 -2.87 -1.69", "W -4.93 0.95 0.00", "Se -3.18 0.01 1.61", "Se -3.29 0.02 -1.71"], "top_of_the_path": ["F -0.95 1.99 -1.43", "W 3.27 -1.92 0.01", "W 1.56 0.75 -0.14", "Se 3.15 0.00 1.64", "Se 3.34 -0.04 -1.71", "W -1.37 0.56 -0.06", "Se 0.12 -0.30 -1.89", "W -3.39 3.93 -0.14", "Se -1.63 2.78 1.32", "Se -1.98 3.73 -2.26", "W -0.09 3.92 -0.30", "Se 1.45 2.77 1.42", "Se 1.67 2.80 -1.78", "Se -0.01 5.65 1.54", "Se 0.03 5.93 -1.76", "W 3.28 3.77 -0.05", "W -3.25 -1.92 0.00", "Se -1.59 -2.81 1.68", "Se -1.63 -2.96 -1.65", "W 0.04 -1.95 -0.06", "Se 1.62 -2.83 1.69", "Se 1.68 -2.98 -1.65", "W -4.86 0.96 -0.04", "Se -3.12 -0.01 1.65", "Se -3.19 -0.01 -1.70"]}, "run_times": ["r²SCAN+rVV10 relaxations of the perfect sheet's unit in VASP, at eight lattice constants (3 atoms): 619 s on 32 vCPUs (AMD EPYC).", "r²SCAN+rVV10 relaxation in VASP, with any trials of other spin states, 13 runs (80 to 81 atoms): 667 to 11,654 s each on 32 vCPUs (AMD EPYC, Intel Xeon).", "a search for resting places and paths, by the learned potential PET-MAD-S 1.6 (81 atoms): 969 s on 8 vCPUs (Intel Xeon).", "r²SCAN+rVV10 relaxation of one image across its path, in VASP, 46 runs (81 atoms): 3,111 to 15,316 s each on 16 vCPUs (AMD EPYC, Intel Xeon).", "r²SCAN+rVV10 search for a saddle in VASP, with the guest's vibrations and any trials of other spin states there, 3 runs (81 atoms): 4,023 to 9,588 s each on 32 vCPUs (AMD EPYC, Intel Xeon).", "r²SCAN+rVV10 search for a saddle in VASP, which didn't settle (81 atoms): 4,830 s on 32 vCPUs (AMD EPYC).", "single points in VASP, with any trials of other spin states, by r²SCAN+rVV10, rev-vdW-DF2, RPBE+D3(0), 5 runs (1 to 81 atoms): 982 to 14,282 s each on 16 vCPUs (AMD EPYC, Intel Xeon).", "single points in VASP, with any trials of other spin states, by r²SCAN+rVV10, HSE06+D3(BJ), 4 runs (80 to 81 atoms): 3,101 to 6,372 s each on 32 vCPUs (AMD EPYC).", "single points in VASP, with any trials of other spin states, by r²SCAN+rVV10 (80 atoms): 6,963 s on 16 vCPUs (Intel Xeon).", "the guest's vibrations by finite differences, in r²SCAN+rVV10, in VASP (81 atoms): 4,521 s on 16 vCPUs (AMD EPYC).", "single points of the free guest in VASP, with no result as it ran out of memory: 480 s on 8 vCPUs (AMD EPYC).", "single points in VASP, with any trials of other spin states, by r²SCAN+rVV10, HSE06+D3(BJ), 2 runs (1 to 2 atoms): 289 to 419 s each on 8 vCPUs (AMD EPYC, Intel Xeon).", "single points in VASP, with any trials of other spin states, by r²SCAN+rVV10 (1 atoms): 207 s on 8 vCPUs (AMD EPYC).", "r²SCAN+rVV10 relaxation in VASP, with any trials of other spin states (2 atoms): 161 s on 8 vCPUs (Intel Xeon).", "single points in VASP, with any trials of other spin states, by r²SCAN+rVV10, rev-vdW-DF2, RPBE+D3(0) (2 atoms): 343 s on 8 vCPUs (Intel Xeon)."]}